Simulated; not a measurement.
{"formula": "Sr2RhInN", "space_group": "P4/mmm", "property": "plasma frequency and Fermi velocity", "method": {"name": "r²SCAN", "program": "The DFT code and BoltzTraP2 26.3.1", "known_error": "In our tests on 28 metals, its plasma frequencies missed the measured ones by 13% in the median and were mostly too high, most of all in the magnets Fe and FeSn, at 1.7 and 2.6 times the measured."}, "notes": ["BoltzTraP2 interpolated the bands from 420 irreducible k-points. The sums over the Fermi surface are at 300 K, without spin–orbit coupling. The plasma frequency is Drude's, unscreened. All electrons are taken to have one mean free path λ, which isn't calculated. Correlations that make electrons heavier are left out."], "structure": {"cell": {"a": 5.532, "c": 3.809}, "sites": [["Sr", "2e", 0, 0.5, 0.5], ["Rh", "1a", 0, 0, 0], ["In", "1c", 0.5, 0.5, 0], ["N", "1b", 0, 0, 0.5]], "relaxed_in": "r²SCAN", "starting_structure": "a calculated one from the Alexandria database"}, "values": {"plasma_frequency_eV": 4.9, "rms_fermi_velocity_1e5_m_per_s": 5.61, "resistivity_times_mean_free_path_1e-16_ohm_m2": 12.4, "lowest_plasma_frequency_eV": 4.34, "highest_plasma_frequency_eV": 5.87, "resistivity_times_mean_free_path_along_best_axis_1e-16_ohm_m2": 8.63, "resistivity_times_mean_free_path_along_worst_axis_1e-16_ohm_m2": 15.8}, "ground_state": {"method": "r²SCAN", "program": "dft", "energy_above_hull_meV_per_atom": 111, "magnetic_order": "none"}, "notes_on_the_results": {"notes": ["The plasma frequency is 4.34 eV in the ab plane and 5.87 along c, with a root mean square of 4.90. On their own k-mesh, these sums have 0.68 states per eV and atom at the Fermi level.", "The resistivity times λ is 15.8 × 10⁻¹⁶ Ω m² in the ab plane and 8.63 along c, with a harmonic mean of 12.4."]}, "run_times": {"this_property": ["r²SCAN single point with band energies, 4 runs (5 atoms, 350 k-points): from 8 s (bands at 74 k-points) to 19 s (bands at 320 k-points) on 4 vCPUs (AMD EPYC), summing to 53 s.", "r²SCAN single point with band energies (5 atoms, 350 k-points, bands at 420 k-points): 7 s on 16 vCPUs (AMD EPYC).", "BoltzTraP2, band interpolation and Boltzmann transport, 3 runs (5 atoms): from 7 s (4 bands, 74 irreducible k-points) to 8 s (5 bands, 420 irreducible k-points) on 4 vCPUs (AMD EPYC), summing to 23 s.", "Together these used 6.9 vCPU-minutes."]}}